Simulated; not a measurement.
{"formula": "Ga2TeS2", "space_group": "I4_1md", "property": "surface energy and band edges", "of": {"face": "(1 0 1)", "terminations": ["half a plane of Te, with S at 0.84 Å beneath it as cut", "half a plane of Te, with Ga at 0.67 Å beneath it as cut"]}, "method": {"name": "r²SCAN+rVV10 on a slab, with HSE06 for the band edges that are marked so", "program": "dft", "known_error": "We haven't tested such a face's values against measurement."}, "notes": ["The cut leaves half of one plane on each side, and a face that ends in a whole plane can have very different values.", "The cut breaks 2.3 Ga–S (2.29 Å) and 2.3 Ga–Te (2.56 Å) bonds per nm², for the two new faces together.", "The slab's two sides differ, so its energy and stress are their means, and any pair of numbers is in the order of the terminations.", "The slab is bare and stoichiometric. A learned potential (PET-OMat) chose its cut and starting positions, from which r²SCAN+rVV10 relaxed it, with its middle held. A reconstruction may have been missed.", "The remaining notes are on the crystal's structure and ground state.", "The gap in r²SCAN+rVV10 is typically 20 to 30% too narrow, by our tests.", "With spin–orbit coupling a gap in r²SCAN+rVV10 is usually too narrow, so it needn't be nearer the real one than the gap without."], "caution": "Some of these results are doubtful; see the notes after them.", "structure": {"cell": {"a": 7.079, "c": 10.117}, "sites": [["Ga", "8b", 0, 0.2222, 0], ["Te", "4a", 0, 0, 0.5883], ["S", "8b", 0, 0.2579, 0.2248]], "relaxed_in": "r²SCAN+rVV10", "starting_structure": "a calculated one from the Materials Project", "slab": {"atoms": 80, "thickness_A": 23.2, "surface_cell": {"a": 7.12, "b": 12.28, "gamma": 90.3}}}, "values": {"mean_surface_energy_J_per_m2": 0.73, "ionisation_energy_eV": null, "electron_affinity_eV": null, "mean_tensile_surface_stress_averaged_over_directions_N_per_m": 0.0, "outer_atoms_move_out_from_slab_middle_A": [{"Te": -0.11}, {"Te": 0.49}]}, "ground_state": {"method": "r²SCAN+rVV10", "program": "dft", "energy_above_hull_meV_per_atom": 0, "magnetic_order": "none"}, "notes_on_the_results": {"notes": ["Once relaxed, the slab seems to have an electric field inside, which tilts its levels from one face to the other. So its levels are unreliable, and aren't given as values.", "Relaxing forms new Te–Te bonds of 2.78 Å.", "It moves Te atoms by up to 1.3 Å, so the values are of a face that has rearranged, and may no longer end as it was cut.", "The slab has a gap of at most 0.2 eV, because its faces have states of their own or charge passes between them. Moments or a larger reconstruction could widen the gap and lower the energy.", "The values leave out spin–orbit coupling, which takes the crystal's gap from 2.44 to 2.32 eV, and can move both band edges.", "Another cut of this face, which the learned potential puts about as low or lower, wasn't calculated to the end or failed a check."]}, "run_times": {"this_property": ["The learned potential PET-OMat, first guess at the structure, which DFT may not use (10 atoms): 11 s on 4 vCPUs (Intel Xeon).", "The learned potential PET-OMat, screening and relaxations of candidate slabs, 3 runs (at most 128 atoms): from 80 s (1 face) to 9.0 min (12 faces) on 16 vCPUs (AMD EPYC), summing to 12 min.", "r²SCAN+rVV10 single point, 11 runs: from 9 s (10 atoms, 45 k-points) to 3.7 min (80 atoms, 6 k-points, cell with vacuum) on 4 vCPUs, summing to 12 min.", "r²SCAN+rVV10 single point, 13 runs: from 17 s (40 atoms, 9 k-points, cell with vacuum) to 7.8 min (80 atoms, 40 k-points, cell with vacuum) on 16 vCPUs, summing to 27 min.", "r²SCAN+rVV10 single point (60 atoms, 40 k-points, cell with vacuum): 9 s on one H100 GPU.", "r²SCAN+rVV10 relaxation in a fixed cell, 6 runs (cell with vacuum): from 79 s (30 atoms, 9 k-points, 8 steps) to 6.1 min (80 atoms, 18 k-points, 8 steps) on 16 vCPUs (AMD EPYC), summing to 15 min.", "r²SCAN+rVV10 relaxation in a fixed cell (30 atoms, 9 k-points, cell with vacuum, 7 steps): 4 s on one H100 GPU.", "r²SCAN+rVV10 relaxation in a fixed cell (40 atoms, 9 k-points, cell with vacuum, 6 steps): 2.8 min on 4 vCPUs (Intel Xeon 6975P-C).", "r²SCAN+rVV10 single point with band energies, 3 runs (cell with vacuum): from 69 s (40 atoms, 9 k-points, bands at 20 k-points) to 9.1 min (80 atoms, 40 k-points, bands at 17 k-points) on 16 vCPUs (AMD EPYC), summing to 12 min.", "r²SCAN+rVV10 single point with band energies, 2 runs (10 atoms, bands at 1 k-point): 5 s (3×3×3 k-mesh) and 9 s (75 k-points) on 4 vCPUs (AMD EPYC).", "HSE06 single point with band energies (10 atoms, 75 k-points, bands at 2 k-points): 23 s on 16 vCPUs (AMD EPYC).", "HSE06 single point (60 atoms, 6 k-points, cell with vacuum): 60 min on 32 vCPUs (AMD EPYC).", "HSE06 single point, 2 runs (30 atoms, cell with vacuum): 6.1 min (4 k-points) and 9.0 min (9 k-points) on 16 vCPUs (AMD EPYC).", "Together these used 55 vCPU-hours and 13 s of an H100.", "These runs were for 5 cuts of its faces together."]}}